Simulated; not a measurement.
{"formula": "KAsF6", "space_group": "R-3", "property": "refractive index and optical absorption", "method": {"name": "r²SCAN by independent particles, moved to HSE06's gap, without excitons, local fields, phonons or spin–orbit coupling", "program": "dft", "known_error": "In our tests on 54 crystals with direct gaps over 1.2 eV, it missed the refractive index measured below the gap by 3% on average, while Abbe numbers were about a quarter too high, and absorption near the edge was often only half the measured."}, "notes": ["The onsets rest on HSE06's gap, which is too narrow in such halides, and leave out excitons, which lower a real edge and so take back part of that error. In our tests on five, that gap lay from 1.5 eV under the measured edge of absorption to 0.3 above it.", "The remaining notes are on the crystal's structure and ground state.", "The gap of a halide in r²SCAN is typically 25 to 35% too narrow, by our tests."], "structure": {"cell": {"a": 7.303, "c": 7.17}, "sites": [["K", "3a", 0, 0, 0], ["As", "3b", 0, 0, 0.5], ["F", "18f", 0.0682, 0.2181, 0.6421]], "relaxed_in": "r²SCAN", "starting_structure": "a measured one from the Crystallography Open Database"}, "values": {"refractive_index_at_long_wavelengths": 1.41, "electronic_permittivity": 1.99, "refractive_index_at_589_nm": 1.42, "birefringence_at_long_wavelengths": 0.008, "birefringence_at_589_nm": 0.008, "abbe_number": 110, "onset_of_direct_absorption_at_1_per_μm_eV": 8.66, "onset_above_band_gap_eV": 0.5, "onset_of_direct_absorption_at_10_per_μm_eV": 9.03, "direct_absorption_at_589_nm_per_μm": 0, "efficiency_of_an_ideal_solar_cell_0.5_μm_thick_by_direct_absorption_percent": 0.0}, "ground_state": {"method": "r²SCAN", "program": "dft", "energy_above_hull_meV_per_atom": 0, "magnetic_order": "none"}, "notes_on_the_results": {"notes": ["Every transition is moved up by 1.61 eV, which makes the least direct gap 8.15 eV, as in HSE06. That is also its band gap.", "The transition across r²SCAN's least direct gap, at Γ, is forbidden or nearly so: its Kane energy 2|p|²/m is under 0.01 eV. The first transition at that point whose mean Kane energy is 1 eV or more lies 0.53 eV higher.", "Direct absorption that is under 1 per μm, but can still matter in a thick piece, begins at the least direct gap of 8.15 eV.", "Some polarisation reaches 1 per μm at 8.63 eV, and at 8.85 eV all of them do, a spread of 0.22 eV. By axis, it is first reached at 8.63 eV across c and 8.85 eV along c.", "Up to 15 eV, the mean ε₂, smoothed, has peaks of 1.3 at 9.9 eV and 4.2 at 13.5 eV."]}, "run_times": {"this_property": ["HSE06 single point with band energies (8 atoms, 54 k-points, bands at 2 k-points): 11 s on 16 vCPUs (AMD EPYC).", "r²SCAN single point with independent-particle optics, 2 runs (8 atoms, 160 k-points): 8 s (1 k-point for the optics, 19 empty bands) and 4.9 min (28 empty bands) on 4 vCPUs (AMD EPYC).", "Together these used 23 vCPU-minutes."]}}